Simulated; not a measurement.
{"formula": "SrLa4Pd4", "space_group": "I4/m", "property": "plasma frequency and Fermi velocity", "method": {"name": "r²SCAN", "program": "The DFT code and BoltzTraP2 26.3.1", "known_error": "In our tests on 28 metals, its plasma frequencies missed the measured ones by 13% in the median and were mostly too high, most of all in the magnets Fe and FeSn, at 1.7 and 2.6 times the measured."}, "notes": ["BoltzTraP2 interpolated the bands from 791 irreducible k-points. The sums over the Fermi surface are at 300 K, without spin–orbit coupling. The plasma frequency is Drude's, unscreened. All electrons are taken to have one mean free path λ, which isn't calculated. Correlations that make electrons heavier are left out."], "structure": {"cell": {"a": 9.726, "c": 5.94}, "sites": [["Sr", "2a", 0, 0, 0], ["La", "8h", 0.1792, 0.3885, 0], ["Pd", "8h", 0.112, 0.6914, 0]], "relaxed_in": "r²SCAN", "starting_structure": "a calculated one from the Alexandria database"}, "values": {"plasma_frequency_eV": 2.88, "rms_fermi_velocity_1e5_m_per_s": 3.97, "resistivity_times_mean_free_path_1e-16_ohm_m2": 24.9, "lowest_plasma_frequency_eV": 2.43, "highest_plasma_frequency_eV": 3.61, "resistivity_times_mean_free_path_along_best_axis_1e-16_ohm_m2": 15.8, "resistivity_times_mean_free_path_along_worst_axis_1e-16_ohm_m2": 34.9}, "ground_state": {"method": "r²SCAN", "program": "dft", "energy_above_hull_meV_per_atom": 78, "magnetic_order": "none"}, "notes_on_the_results": {"notes": ["The plasma frequency is 2.43 eV in the ab plane and 3.61 along c, with a root mean square of 2.88. On their own k-mesh, these sums have 0.63 states per eV and atom at the Fermi level.", "The resistivity times λ is 34.9 × 10⁻¹⁶ Ω m² in the ab plane and 15.8 along c, with a harmonic mean of 24.9."]}, "run_times": {"this_property": ["r²SCAN single point with band energies (9 atoms, 160 k-points, bands at 42 k-points): 28 s on 4 vCPUs (Intel Xeon).", "r²SCAN single point with band energies, 6 runs (9 atoms, 160 k-points): from 17 s (bands at 282 k-points) to 39 s (bands at 320 k-points) on 16 vCPUs, summing to 2.5 min.", "BoltzTraP2, band interpolation and Boltzmann transport, 4 runs (9 atoms, 8 bands): from 2 s (282 irreducible k-points) to 6 s (791 irreducible k-points) on 4 vCPUs (AMD EPYC), summing to 14 s.", "Together these used 44 vCPU-minutes."]}}